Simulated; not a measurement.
{"title": "Se in place of As, by its depth in GaAs(111)B-2×2", "sort": "surface segregation", "process": "epitaxy on GaAs from the vapour, or its doping, pretreatment or contamination", "equation": "Se (deep) + As (shallow) → Se (shallow) + As (deep)", "surface": "GaAs(111)B-2×2: one As trimer and one rest atom in each 2×2 unit. It is clean.", "series": [{"series": "surface segregation, as the dopant changes (its sublattice: anion sites; crystal: GaAs; face: (111)B-2×2; cover: none)", "what_changes": "the dopant", "here": "Se"}, {"series": "surface segregation, as the face changes (dopant: Se; its sublattice: anion sites; crystal: GaAs; cover: none)", "what_changes": "the face", "here": "(111)B-2×2"}], "method": {"slab": "The slab has 10 atomic layers, and was built at the bulk's r²SCAN+rVV10 lattice constants. Its lowest two layers are held, as is the underside's ending of H on three dangling bonds in four and AsH₃ on the fourth. The top's reconstruction and cover were chosen, and weren't tested against others. The dopant was relaxed from the lattice's sites, and from those with four neighbours in the lattice also with one bond stretched. No other form, such as an interstitial, was searched for. For this record DFT relaxed all but the 45 held atoms of the slab's 150 (Ga₆₀As₇₁H₁₈Se), in a periodic cell of 13.83 by 13.83 Å at 60° (1.66 nm²) that is 32.5 Å high.", "dft": "Plane-wave PAW DFT in our DFT code, with a cutoff of 510 eV (around which the plane waves fade out), a 2×2 mesh of k-points shifted from Γ by 0.5 and 0.5 of a step, Gaussian smearing of 0.02 eV and a dipole correction. Structures were converged on r²SCAN+rVV10's own forces, to 0.03 eV/Å unless a doubt says otherwise, by our optimiser, in which a learned potential only chooses the next point. Each energy is then a single point with a search for lower electronic states, magnetic ones included. The values in HSE06-D3(BJ), rev-vdW-DF2 and RPBE are such single points on r²SCAN+rVV10's structures, and not those methods' own minima or saddles. RPBE has no dispersion term, so can put a state that dispersion binds, as it does a large adsorbed molecule, far too high. The values on a finer k-mesh are single points on the same structures.", "search": "Each slab was relaxed by DFT from the built lattice, with no search for rebuilt forms, so a lower form may exist."}, "known_errors": ["This sort of step missed our check against measurements. Against 6 measured segregation enthalpies on Si(001) and Ge(001), r²SCAN+rVV10 was off by 0.29 eV on average (53% of their mean size), and too low in 4. On the same structures the error was 0.30 eV (53%) in HSE06-D3(BJ), 0.26 eV (47%) in rev-vdW-DF2, 0.28 eV (51%) in RPBE. Of 9 differences over 0.3 eV between those cases, r²SCAN+rVV10 had the right sign in 8, and was off by 0.39 eV (72%) on average. The references are all one laboratory's, from growth that may not have reached equilibrium, and no compound was checked.", "On our structures, mostly of non-metals, VASP's single points repeated 133 of r²SCAN+rVV10's barriers to 0.008 eV on average (1% of their mean size), and 159 reaction energies to 0.012 eV (1%). A finer k-mesh moved such values by under 0.01 eV on average (under 1%), and by 0.17 eV at most.", "Segregation energies can depend more on the k-mesh than that average, where the dopant gives a carrier. A dopant can also give its carrier to the surface's own states, and its energy then needn't have levelled off by the deep reference's layer.", "Energies are electronic ones, extrapolated to no smearing, with no zero-point, thermal or entropy terms and no spin–orbit coupling. They hold for this slab and coverage, and the slab's size wasn't varied for this case."], "doubts": ["Some of these results are doubtful; see the notes after them."], "values": [{"quantity": "segregation energy to an adatom's place", "definition": "The neutral slab's energy with the Se atom there, less that with it in the fifth atomic layer, so it's negative where the shallower site is favoured. There is one Se atom to 166 Å² of the face, so neither state is the dilute bulk's. Where a layer has several such sites, the lowest counts.", "eV": {"r²SCAN+rVV10": -0.12, "HSE06-D3(BJ)": -0.27, "rev-vdW-DF2": 0.2, "RPBE": 0.22, "r²SCAN+rVV10 on a finer k-mesh": -0.07}, "agreement": "The slab's 3 methods with dispersion disagree on the sign, and span 0.47 eV, or 392% of r²SCAN+rVV10's value. RPBE, without dispersion, has the opposite sign to r²SCAN+rVV10."}, {"quantity": "segregation energy to the top atomic layer (a site that bears an adatom)", "definition": "As for the value before, at this site.", "eV": {"r²SCAN+rVV10": -0.63, "HSE06-D3(BJ)": -0.77, "rev-vdW-DF2": -0.28, "RPBE": -0.33, "r²SCAN+rVV10 on a finer k-mesh": -0.58}, "agreement": "The slab's 3 methods with dispersion agree on the sign, and span 0.49 eV, or 78% of r²SCAN+rVV10's value. RPBE, without dispersion, has the same sign as r²SCAN+rVV10."}, {"quantity": "segregation energy to the top atomic layer (a threefold site)", "definition": "As for the value before, at this site.", "eV": {"r²SCAN+rVV10": -0.55, "HSE06-D3(BJ)": -0.58, "rev-vdW-DF2": -0.41, "RPBE": -0.45, "r²SCAN+rVV10 on a finer k-mesh": -0.52}, "agreement": "The slab's 3 methods with dispersion agree on the sign, and span 0.17 eV, or 31% of r²SCAN+rVV10's value. RPBE, without dispersion, has the same sign as r²SCAN+rVV10."}, {"quantity": "segregation energy to the third atomic layer", "definition": "As for the value before, at this site.", "eV": {"r²SCAN+rVV10": -0.13, "HSE06-D3(BJ)": -0.19, "rev-vdW-DF2": 0.03, "RPBE": 0.0, "r²SCAN+rVV10 on a finer k-mesh": -0.09}, "agreement": "The slab's 3 methods with dispersion lie on both sides of zero, and span 0.22 eV, or 169% of r²SCAN+rVV10's value."}], "notes": ["In HSE06-D3(BJ) the total moment of the state “Se in the top atomic layer (a threefold site)” and the state “Se in the fifth atomic layer” doesn't fit the number of electrons, since levels are partly filled over the k-points. A state with a gap may lie lower in that method.", "rev-vdW-DF2's values are less sure, since the program warned of the state “Se in the third atomic layer” (unconfirmed state).", "RPBE's values are less sure, since the program warned of the state “Se in the third atomic layer” (unconfirmed state)."], "states": {"about": "All of these are r²SCAN+rVV10's, unless a key names another method. An atom's number is its place in the cell, and a bonded neighbour is any atom within about 1.3 times the sum of the covalent radii, which at a saddle can be a mere contact. Bader's charges are left out where their basins were doubtful, and on a slab with covalent bonds between like atoms, where their signs can mislead. Löwdin's are on another scale, and are too positive by the electrons that their orbitals miss, as their mean shows. Atoms' moments are Hirshfeld's. A slab's gap and edges are those of the whole thin slab at its k-points, surface states and underside included, so they aren't the material's own. Those points omit Γ, so they can overstate even the slab's gap, and serve only to compare states. The dipole is the whole cell's, and is positive where its positive end is on top.", "each": [{"state": "Se in an adatom's place", "formula": "Ga₆₀As₇₁H₁₈Se", "forms_relaxed_by_dft": 1, "bonded_neighbours_Å": {"Se147": "As146 2.40, As145 2.40"}, "loewdin_charges_e": {"Se147": 0.01, "mean of all atoms": 0.03}, "moments_muB": {"cell": 1.0, "As7": 0.44, "Se147": 0.18}, "gap_eV": {"r²SCAN+rVV10": 0.66, "HSE06-D3(BJ)": 1.04}, "band_edges_from_the_vacuum_eV": {"r²SCAN+rVV10": {"highest_filled": -4.9, "lowest_empty": -4.25}, "HSE06-D3(BJ)": {"highest_filled": -5.11, "lowest_empty": -4.07}}, "dipole_e_Å": -1.48, "positions_Å": "As145 8.76 2.32 25.06; As146 10.91 3.55 25.06; Se147 8.83 4.69 25.41"}, {"state": "Se in the top atomic layer (a site that bears an adatom)", "formula": "Ga₆₀As₇₁H₁₈Se", "forms_relaxed_by_dft": 2, "bonded_neighbours_Å": {"Se7": "Ga18 2.48, Ga19 2.52, Ga21 2.52"}, "loewdin_charges_e": {"Se7": -0.07, "mean of all atoms": 0.03}, "moments_muB": {"cell": 1.0, "As147": 0.61}, "gap_eV": {"r²SCAN+rVV10": 0.93, "HSE06-D3(BJ)": 1.33}, "band_edges_from_the_vacuum_eV": {"r²SCAN+rVV10": {"highest_filled": -5.08, "lowest_empty": -4.15}, "HSE06-D3(BJ)": {"highest_filled": -5.27, "lowest_empty": -3.94}}, "dipole_e_Å": -1.58, "positions_Å": "Se7 8.06 6.00 22.83; Ga18 9.20 4.03 21.85; Ga19 5.67 5.86 22.06; Ga21 9.39 8.00 22.05"}, {"state": "Se in the top atomic layer (a threefold site)", "formula": "Ga₆₀As₇₁H₁₈Se", "forms_relaxed_by_dft": 1, "bonded_neighbours_Å": {"Se5": "Ga15 2.48, Ga19 2.48, Ga17 2.48"}, "loewdin_charges_e": {"Se5": -0.08, "mean of all atoms": 0.03}, "gap_eV": {"r²SCAN+rVV10": 0.0, "HSE06-D3(BJ)": 0.0}, "dipole_e_Å": -1.43, "positions_Å": "Se5 4.60 4.00 23.07; Ga15 5.74 2.04 22.08; Ga17 2.34 4.00 22.07; Ga19 5.74 5.96 22.08"}, {"state": "Se in the third atomic layer", "formula": "Ga₆₀As₇₁H₁₈Se", "forms_relaxed_by_dft": 4, "bonded_neighbours_Å": {"Se30": "Ga18 2.48, Ga40 2.54, Ga44 2.54, Ga41 2.54"}, "loewdin_charges_e": {"Se30": 0.03, "mean of all atoms": 0.03}, "moments_muB": {"cell": 1.0}, "gap_eV": {"r²SCAN+rVV10": 0.26, "HSE06-D3(BJ)": 0.44}, "band_edges_from_the_vacuum_eV": {"r²SCAN+rVV10": {"highest_filled": -4.1, "lowest_empty": -3.85}, "HSE06-D3(BJ)": {"highest_filled": -4.09, "lowest_empty": -3.66}}, "dipole_e_Å": -1.77, "positions_Å": "Ga18 9.22 4.00 21.89; Se30 9.22 3.99 19.41; Ga40 10.45 1.88 18.72; Ga41 6.77 3.99 18.73; Ga44 10.45 6.11 18.72"}, {"state": "Se in the fifth atomic layer", "formula": "Ga₆₀As₇₁H₁₈Se", "forms_relaxed_by_dft": 4, "bonded_neighbours_Å": {"Se53": "Ga65 2.53, Ga67 2.55, Ga64 2.55, Ga41 2.56"}, "loewdin_charges_e": {"Se53": 0.01, "mean of all atoms": 0.03}, "gap_eV": {"r²SCAN+rVV10": 0.0, "HSE06-D3(BJ)": 0.0}, "dipole_e_Å": -1.69, "positions_Å": "Ga41 6.85 4.00 18.86; Se53 6.89 4.00 16.30; Ga64 8.11 1.90 15.49; Ga65 4.51 4.00 15.42; Ga67 8.11 6.09 15.49"}]}, "notes_on_the_results": {"doubts": ["As DFT relaxed the state “Se in the top atomic layer (a site that bears an adatom)”, Se7–As147 parted.", "As DFT relaxed the state “Se in the third atomic layer”, Ga18–Se30 formed.", "The slab is bonded otherwise in the state “Se in the top atomic layer (a site that bears an adatom)” than in “Se in the fifth atomic layer” (Se7–As147 parted), so the energy between them includes that rebuilding.", "In the state “Se in an adatom's place”, As7–Se147 has opened to 3.07 Å, so the dopant doesn't have all of that site's bonds.", "The program warned of the electronic state or energy of the state “Se in the third atomic layer” (unconfirmed state)."]}, "run_times": ["r²SCAN+rVV10 relaxation in our DFT code, with the learned potential PET-MAD choosing the steps, 12 runs (150 atoms): 429 to 1,635 s each on 32 vCPUs (AMD EPYC, Intel Xeon).", "r²SCAN+rVV10 single point in our DFT code, with a search for lower electronic states, 13 runs (150 atoms): 317 to 1,051 s each on 32 vCPUs (AMD EPYC, Intel Xeon).", "rev-vdW-DF2 single point in our DFT code, with a search for lower electronic states, 5 runs (150 atoms): 187 to 860 s each on 32 vCPUs (AMD EPYC).", "RPBE single point in our DFT code, with a search for lower electronic states, 5 runs (150 atoms): 228 to 763 s each on 32 vCPUs (AMD EPYC, Intel Xeon).", "HSE06-D3(BJ) single point in our DFT code, with a search for lower electronic states, 5 runs (150 atoms): 61 to 69 s each on one H100.", "r²SCAN+rVV10 single point in our DFT code, with a search for lower electronic states, 4 runs (150 atoms): 636 to 1,963 s each on 60 vCPUs (AMD EPYC).", "a run of our DFT code that needed more memory (150 atoms): 883 s on 60 vCPUs (AMD EPYC)."]}